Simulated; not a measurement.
{"formula": "In4Se3", "space_group": "Pnnm", "property": "relaxed structure and ground state", "method": {"name": "HSEsol", "program": "dft", "in_general": "The crystal is relaxed with density functional theory in a plane-wave PAW code, using HSEsol, a hybrid of PBEsol with a quarter of exact exchange at short range, with spin. DFT starts from a learned potential's guess (PET-MAD or PET-OMat) where that lies near the starting structure, and from the starting structure too where the guess goes far. A few collinear magnetic orders are tried wherever a moment survives, and the relaxation keeps the starting symmetry unless such an order lowers it. All this is at 0 K, for perfectly ordered crystals, without zero-point energy, spin–orbit coupling, a Hubbard U or long-range dispersion forces. Here r²SCAN relaxes each crystal first and searches its magnetic orders. HSEsol then relaxes it again on a coarser k-mesh, and its energy is corrected to the usual mesh by the change that r²SCAN shows between the two. In HSE06, where we tested it, that leaves an error of about 2 meV per atom in an insulator, and up to 20 in a metal. Where both functionals give a crystal no moments and a gap of over 0.15 eV, and r²SCAN shows that the coarser mesh displaces its structure, that is corrected in the same way.", "caveats": ["HSEsol keeps HSE06's screening length, which HSE06's authors chose partly by its agreement with 13 solids' measured band gaps, and this crystal may have been among them."]}, "values": {"volume_Å3_per_atom": 27.25, "density_g_per_cm3": 6.06, "formation_energy_eV_per_atom": -0.509, "band_gap_eV": 0.64, "least_direct_gap_eV": 0.66, "magnetic_order": "none"}, "structure": {"cell": {"a": 12.284, "b": 15.239, "c": 4.075}, "sites": [["In", "4g", 0.0276, 0.187, 0], ["In", "4g", 0.1043, 0.4235, 0], ["In", "4g", 0.1448, 0.033, 0], ["In", "4g", 0.1579, 0.709, 0], ["Se", "4g", 0.3428, 0.4255, 0], ["Se", "4g", 0.3495, 0.0961, 0], ["Se", "4g", 0.3577, 0.7697, 0]], "relaxed_in": "HSEsol", "starting_structure": "a calculated one from the Materials Project", "before_relaxation": {"space_group": "Pnnm", "cell": {"a": 12.485, "b": 15.579, "c": 4.115}, "sites": [["In", "4g", 0.0263, 0.188, 0], ["In", "4g", 0.1069, 0.4247, 0], ["In", "4g", 0.1439, 0.0361, 0], ["In", "4g", 0.1603, 0.7108, 0], ["Se", "4g", 0.343, 0.4293, 0], ["Se", "4g", 0.3472, 0.0988, 0], ["Se", "4g", 0.3599, 0.7705, 0]]}}, "notes_on_the_results": {"notes": ["Relaxed In₄Se₃: space group Pnnm, 28 atoms in the primitive cell, 27.25 Å³ per atom, 6.06 g/cm³", "Neighbours: In1 has 2 In at 2.75 and 2.78 Å and 4 Se (2 at 2.78 and 2 at 3.50 Å) [InSe₄, flat, with angles of 71, 94, 97 and 168°; 1 more Se at 4.19 Å]. In2 has 5 Se (1 at 2.93, 2 at 3.14 and 2 at 3.38 Å) and 1 In at 3.46 Å [2 more Se at 3.75 Å]. In3 and In4 have 3 Se at 2.62 to 2.69 Å and 1 In at 2.75 to 2.78 Å [InSe₃, with angles of 100, 102 and 105°]. Se1 has 5 In (2 at 2.62, 1 at 2.93 and 2 at 3.50 Å). Se2 has 5 In (2 at 2.67, 1 at 2.69 and 2 at 3.38 Å). Se3 has 5 In (1 at 2.62, 2 at 2.78 and 2 at 3.14 Å).", "Formation energy: −0.509 eV per atom, from tetragonal In (space group I4/mmm) and trigonal Se (space group P3_121).", "Magnetism: no moments.", "r²SCAN had relaxed the crystal to 28.61 Å³ per atom.", "Band gap (HSEsol): 0.64 eV, indirect, from a point near k = (0, 0, 0.04) to a point near k = (0, 0.08, 0). At their nearest, the two edges' k-points lie 0.07 Å⁻¹ apart. The least direct gap is 0.66 eV, at a point near k = (0, 0.08, 0). On this structure r²SCAN's gap is 0.52 eV, and its least direct gap is 0.53 eV. Here k is in the reciprocal axes of the conventional cell."]}, "run_times": {"this_calculation": ["r²SCAN single point, 2 runs (28 atoms, 12 k-points): 22 s and 45 s (spin-polarised) on 4 vCPUs.", "r²SCAN single point (28 atoms, 64 k-points): 15 s on 16 vCPUs (AMD EPYC).", "r²SCAN relaxation, 2 runs (28 atoms): 96 s (24 k-points, 8 steps) and 97 s (60 k-points, 2 steps) on 4 vCPUs (Intel Xeon).", "HSEsol relaxation (28 atoms, 12 k-points, 8 steps): 38 min on 32 vCPUs (Intel Xeon).", "r²SCAN single point with band energies, 4 runs (28 atoms, 32 k-points): from 11 s (bands at 4 k-points) to 28 s (bands at 64 k-points) on 16 vCPUs (AMD EPYC), summing to 64 s.", "HSEsol single point with band energies (28 atoms, 12 k-points, bands at 6 k-points): 7.0 min on 32 vCPUs (Intel Xeon).", "Together these used 25 vCPU-hours."]}}